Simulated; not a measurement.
{"formula": "Sc6C3P", "space_group": "P2_1/m", "property": "relaxed structure and formation energy", "method": {"name": "r²SCAN", "program": "dft", "known_error": "On alloys and other crystals with few anions or none in our tests, it missed measured formation enthalpies by 0.05 eV per atom and volumes by 1.5% on average. Its competing phases and elements may have used any of our builds. Put on one zero, their energies agreed within 0.13 meV per atom in nine of ten, but about one magnetic run in fifty ended in another state."}, "notes": ["The hull is built from a list of measured and predicted phases of these elements, in the same method. Most of those were relaxed by a learned potential and then loosely by DFT, which in a few left the potential's cell as it was.", "In our tests the cohesive energies of 22 transition metals missed by 0.4 eV per atom on average, and a compound carries its elements' errors in proportion.", "The states at the Fermi level are averaged over about 0.1 eV.", "A label such as Sc1 counts that element's sites, in the structure's order.", "Our list of phases has no other structure of this formula, so none was compared."], "caution": "Some of these results are doubtful; see the notes after them.", "values": {"formation_energy_eV_per_atom": -0.793, "energy_above_hull_meV_per_atom": 64, "cohesive_energy_eV_per_atom": 5.83, "band_gap_eV": 0.0, "states_at_fermi_level_per_eV_per_atom": 0.4, "unenhanced_sommerfeld_coefficient_mJ_per_K2_per_mol_of_atoms": 0.95, "density_g_per_cm3": 3.58, "volume_Å3_per_atom": 15.61, "magnetic_order": "antiferromagnetic", "kind_of_order_is_decided_in_this_method": true, "net_moment_μB_per_formula_unit": 0.0, "dimensions_of_bonding": 3, "is_polar": false, "nearest_neighbours_Å": {"Sc–C": 2.22, "Sc–P": 2.66}, "neighbours": {"Sc1": "4 C (2 at 2.29, 1 at 2.43 and 1 at 2.49 Å) and 11 Sc at 3.08 to 3.51 Å", "Sc2": "3 C (1 at 2.22 and 2 at 2.40 Å), 2 P at 2.71 Å and 11 Sc at 3.02 to 3.51 Å", "Sc3": "3 C (1 at 2.38 and 2 at 2.40 Å), 2 P at 2.69 Å and 10 Sc at 2.94 to 3.51 Å", "Sc4": "2 C at 2.42 Å (93° apart), 3 P (2 at 2.66 and 1 at 2.69 Å) and 10 Sc at 3.00 to 3.51 Å", "Sc5": "4 C (2 at 2.25, 1 at 2.26 and 1 at 2.77 Å) and 8 Sc (6 at 2.89 to 3.00 and 2 at 3.51 Å)", "Sc6": "4 C (2 at 2.23, 1 at 2.34 and 1 at 3.07 Å), 10 Sc at 2.89 to 3.51 Å and 1 P at 3.37 Å", "C1": "6 Sc at 2.22 to 2.43 Å", "C2": "7 Sc (6 at 2.25 to 2.42 and 1 at 2.77 Å)", "C3": "7 Sc (6 at 2.26 to 2.49 and 1 at 3.07 Å)", "P": "8 Sc (7 at 2.66 to 2.71 and 1 at 3.37 Å)"}, "lowest_mixture_of_other_formulas": [{"formula": "Sc4C2P", "space_group": "Cmcm", "share_of_atoms": 0.7, "formation_energy_eV_per_atom": -0.976, "structure_is_from": "OQMD"}, {"formula": "Sc2C", "space_group": "R-3m", "share_of_atoms": 0.3, "formation_energy_eV_per_atom": -0.579, "structure_is_by_analogy": true}], "energy_above_that_mixture_meV_per_atom": 64}, "structure": {"cell": {"a": 9.697, "b": 3.51, "c": 9.738, "beta": 109.59}, "sites": [["Sc", "2e", 0.0485, 0.25, 0.3894], ["Sc", "2e", 0.0865, 0.25, 0.9278], ["Sc", "2e", 0.2655, 0.25, 0.7042], ["Sc", "2e", 0.4443, 0.25, 0.1243], ["Sc", "2e", 0.5909, 0.25, 0.4492], ["Sc", "2e", 0.7626, 0.25, 0.7564], ["C", "2e", 0.0912, 0.25, 0.1578], ["C", "2e", 0.5074, 0.25, 0.6946], ["C", "2e", 0.8305, 0.25, 0.47], ["P", "2e", 0.702, 0.25, 0.0776]], "relaxed_in": "r²SCAN", "before_relaxation": {"source": "a calculated one from the Alexandria database", "space_group": "P2_1/m", "cell": {"a": 9.733, "b": 3.522, "c": 9.745, "beta": 109.64}, "sites": [["Sc", "2e", 0.0494, 0.25, 0.3906], ["Sc", "2e", 0.0873, 0.25, 0.9292], ["Sc", "2e", 0.267, 0.25, 0.7053], ["Sc", "2e", 0.4444, 0.25, 0.1239], ["Sc", "2e", 0.5915, 0.25, 0.4493], ["Sc", "2e", 0.764, 0.25, 0.7587], ["C", "2e", 0.0901, 0.25, 0.1581], ["C", "2e", 0.5077, 0.25, 0.6944], ["C", "2e", 0.8303, 0.25, 0.4706], ["P", "2e", 0.703, 0.25, 0.0785]]}}, "notes_on_the_results": {"notes": ["DFT reaches this structure both by itself and after a learned potential has taken the relaxation's first steps. No distortion of lower symmetry was looked for, except any that an order of spins or orbitals brings, so the crystal may be unstable against one.", "Through its 2 to 4 C and 0 to 3 P, each Sc shares edges with 5 to 11 Sc, and corners with 11 to 14 Sc (Sc–C/P–Sc 87 to 174°).", "The formation energy is relative to hcp Sc (ferromagnetic in r²SCAN, unlike the real metal; the moments lower that metal by about 40 meV per Sc atom), graphite and black P (measured enthalpies usually start from red P or else from white P, which lies higher).", "DFT often gives a metal weak moments that the real one lacks, so this one's may not be real."]}, "run_times": {"relaxation_and_ground_state": ["The learned potential PET-MAD, first guess at the structure, which DFT may not use (20 atoms): 16 s on 4 vCPUs (AMD EPYC).", "r²SCAN single point, 2 runs (20 atoms, 36 k-points, spin-polarised): 22 to 27 s each on 4 vCPUs (AMD EPYC).", "r²SCAN single point, 65 runs: from 4 s (20 atoms, 100 k-points, light settings) to 4.9 min (40 atoms, 168 k-points, spin-polarised) on 16 vCPUs, summing to 39 min.", "r²SCAN relaxation, 8 runs: from 17 s (20 atoms, 48 k-points, spin-polarised, 4 steps) to 8.2 min (40 atoms, 168 k-points, spin-polarised, 10 steps) on 16 vCPUs, summing to 16 min.", "r²SCAN single point with band energies (40 atoms, 168 k-points, bands at 140 k-points, spin-polarised): 2.8 min on 16 vCPUs (AMD EPYC).", "Together these used 16 vCPU-hours."]}}